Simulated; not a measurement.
{"formula": "SrNbVO6", "space_group": "P3", "property": "surface energy and band edges", "of": {"face": "(1 1 -2 0)", "terminations": ["O, with O at 0.12 Å and O at 0.39 Å beneath it as cut", "O, with O at 0.09 Å and O at 0.47 Å beneath it as cut"]}, "method": {"name": "r²SCAN on a slab, with HSE06 for the band edges that are marked so", "program": "dft", "known_error": "In our tests on ten faces, ionisation energies were on average 0.4 eV off in HSE06 and 0.8 in r²SCAN, and up to 1.1 and 1.7 too low (MgO), and seven faces' affinities 0.3 and 0.4 eV off on average, and up to 0.9 and 1.2; the surface energy is untested."}, "notes": ["The band edges are the crystal's own, and leave out the face's states in the gap, which either side may hold.", "The slab's two sides differ, so its energy and stress are their means, and any pair of numbers is in the order of the terminations.", "The slab is bare and stoichiometric. A learned potential (PET-OMat) chose its cut and starting positions, from which r²SCAN relaxed it, with its middle held. A reconstruction may have been missed.", "The remaining notes are on the crystal's structure and ground state.", "In our tests on thirteen oxides of pentavalent V, the gap in r²SCAN was from 13% narrower than the measured one to 30% wider, and more often wider."], "caution": "Some of these results are doubtful; see the notes after them.", "values": {"mean_surface_energy_J_per_m2": 0.76, "ionisation_energy_eV": [8.03, 7.92], "electron_affinity_eV": [4.8, 4.69], "ionisation_energy_hse06_eV": [8.77, 8.66], "electron_affinity_hse06_eV": [4.38, 4.28], "filled_surface_states_above_valence_top_eV": 0.32, "empty_surface_states_below_conduction_bottom_eV": 0.34, "mean_tensile_surface_stress_averaged_over_directions_N_per_m": 0.6, "outer_atoms_move_out_from_slab_middle_A": [{"O": -0.2}, {"O": 0.05}]}, "structure": {"cell": {"a": 5.161, "c": 5.337}, "sites": [["Sr", "1a", 0, 0, 0], ["Nb", "1b", "1/3", "2/3", 0.4476], ["V", "1c", "2/3", "1/3", 0.5534], ["O", "3d", 0.3841, 0.0158, 0.2974], ["O", "3d", 0.3946, 0.3824, 0.704]], "relaxed_in": "r²SCAN", "starting_structure": "a calculated one from the Alexandria database", "slab": {"atoms": 54, "thickness_A": 15.5, "surface_cell": {"a": 5.34, "b": 8.94, "gamma": 90.0}}}, "ground_state": {"method": "r²SCAN", "program": "dft", "energy_above_hull_meV_per_atom": 47, "magnetic_order": "none"}, "notes_on_the_results": {"notes": ["Relaxing moves O atoms by up to 1.4 Å, so the values are of a face that has rearranged, and may no longer end as it was cut.", "The cut breaks 4.2 Nb–O (1.87 to 2.14 Å), 4.2 Sr–O (2.51 to 2.55 Å) and 4.2 V–O (1.74 to 2.07 Å) bonds per nm², for the two new faces together."]}, "run_times": {"this_property": ["The learned potential PET-OMat, first guess at the structure, which DFT may not use (9 atoms): 7 s on 4 vCPUs (AMD EPYC).", "The learned potential PET-OMat, screening and relaxations of candidate slabs, 5 runs (at most 128 atoms): from 2.0 min (1 face) to 8.5 min (12 faces) on 16 vCPUs, summing to 18 min.", "r²SCAN single point, 11 runs (cell with vacuum): from 15 s (54 atoms, 6 k-points) to 52 s (81 atoms, 9 k-points) on 16 vCPUs, summing to 5.9 min.", "r²SCAN single point, 6 runs: from 11 s (9 atoms, 96 k-points) to 48 s (36 atoms, 6 k-points, cell with vacuum) on 4 vCPUs, summing to 1.9 min.", "r²SCAN relaxation in a fixed cell, 4 runs (cell with vacuum): from 16 s (36 atoms, 6 k-points, 7 steps) to 1.7 min (90 atoms, 8 k-points, 10 steps) on 16 vCPUs (AMD EPYC), summing to 3.4 min.", "r²SCAN single point with band energies, 2 runs (cell with vacuum): 59 s (54 atoms, 12 k-points, bands at 29 k-points) and 84 s (90 atoms, 8 k-points, bands at 22 k-points) on 16 vCPUs (AMD EPYC).", "r²SCAN single point with band energies (9 atoms, 4×4×4 k-mesh, bands at 1 k-point): 6 s on 4 vCPUs (AMD EPYC).", "HSE06 single point with band energies (9 atoms, 4×4×4 k-mesh, bands at 3 k-points): 17 s on 16 vCPUs (AMD EPYC).", "HSE06 single point, 2 runs (6 k-points, cell with vacuum): 92 s (54 atoms) and 97 s (36 atoms) on 16 vCPUs.", "Together these used 8.9 vCPU-hours.", "These runs were for 6 cuts of its faces together."]}}